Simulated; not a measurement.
{"step": "SiCH3* → CH3* + Si*", "face": "Ir(111)", "about": "Part of a network of reactions for the thermal atomic layer deposition of Ir on itself. The slab was cut from the crystal at rev-vdW-DF2's lattice (a = 3.859 Å), and is 11.1 Å thick, with its lowest 67% of atoms held. In rev-vdW-DF2's tests of this slab with Cl, CO and an adatom, a finer k-mesh than the energies' moved an energy of adsorption by up to 0.02 eV (1.0%), a wider cell (where the site was the same) by 0.05 eV (2.3%), and more held layers by 0.06 eV (2.9%), where the percentages are of those energies' mean size.", "method": "Plane-wave PAW DFT in our DFT code. rev-vdW-DF2 made the structures and vibrations, from starts that learned potentials proposed, and r²SCAN+rVV10, optB88-vdW and RPBE are single points on those structures. optB88-vdW is close kin to rev-vdW-DF2, so their agreement shows little, and RPBE has no dispersion, so it binds large fragments too weakly. A star marks what is adsorbed. Each fragment is alone in its cell on a clean face, where a film that grows is crowded and rough. Energies are electronic, with no zero-point energy unless they say so. The slab is Ir96, with its lowest 64 atoms held, in a cell of 1.03 nm² by 27.5 Å, with a dipole correction. Its k-mesh is 2×2 shifted for structures and 3×3 shifted for energies, which are extrapolated from a Gaussian smearing of 0.2 eV. Each energy had a search for lower electronic states. rev-vdW-DF2's also tested for a magnet, and the other methods have spin only where it found one. Wavenumbers are with the slab held still, so by the reduced mass the stretch of a bond to one of its atoms is too low, by up to about half where that atom is much the lighter. Reactants and products are each at their lowest found, and apart, from runs that aren't among those timed here. Atoms count as bonded within 1.22 times the sum of their covalent radii plus 0.1 Å, and hollows of different stacking aren't told apart.", "search": "The learned potential PET-MAD began 18 scans and 40 guesses with the bonds half made, and refined the lowest, which it also tried at 24 other places. Another learned potential climbed from 32 copies of the lowest tops. DFT tried 2 of the lowest paths, and a lower one may exist. Moves between sites and conformers are taken to be faster than the step. One calculator jumped between all these structures, which is the likely cause of any warning on its trajectory's energy.", "known_errors": ["Against 15 barriers of small molecules on Ru, Rh, Ir and NiAl, derived from measurements (three are those of functionals that match molecular beams, one of them RPBE), the mean absolute error was 0.41 eV (46% of the mean size) in rev-vdW-DF2, 0.50 (55%) in r²SCAN+rVV10, 0.35 (39%) in optB88-vdW and 0.16 (18%) in RPBE. On average rev-vdW-DF2 put the 7 from the gas 0.56 eV (77%) too low, the 5 splittings on the surface 0.29 eV (31%) too low and the 3 recombinations 0.28 eV (22%) too high. In rev-vdW-DF2, 29 differences between them of over 0.2 eV (0.87 on average) were 58% off, and 86% had the right sign. So rev-vdW-DF2 missed our pass mark (0.2 eV and 25%, with differences under 50% off and 85% right in sign). RPBE met it. Trends between faces are barely tested. No measured case had a halogen, a precursor or a large ligand, or was on Mo or a silicide.", "A random 162 steps were searched again on PET-MAD alone, about three times as hard and from another seed. In rev-vdW-DF2 its top was over 0.1 eV lower (about 14% of a typical barrier) in 24, and that much higher in 11. Only 10 of the lower ones were converged saddles that lead to the products, and those were at most 0.5 eV lower.", "As a test of the program alone, VASP made r²SCAN+rVV10 single points on the same structures for 1099 steps of smaller fragments without spin. Its barriers differed from our DFT code's by a mean 0.004 eV (0.6% of their mean size), and by at most 0.03."], "outcome": "The top is a saddle that was converged on DFT's forces, with a negative curvature along its mode. DFT relaxations from its two sides gave the structures before and after it. Those could stop at 0.05 eV/Å, so either may be a shelf and no true minimum.", "top_above_the_reactants_eV": {"rev-vdW-DF2": 1.47, "r²SCAN+rVV10": 1.58, "optB88-vdW": 1.5, "RPBE": 1.72, "range": "0.25 eV, 16% of their mean size (0.11 eV without RPBE)"}, "reaction_energy_eV": {"rev-vdW-DF2": 0.75, "r²SCAN+rVV10": 0.84, "optB88-vdW": 0.74, "RPBE": 1.02, "range": "0.28 eV, 33% of their mean size (0.10 eV without RPBE)", "signs": "agree"}, "rates": {"about": "By transition-state theory, at kT/h over the highest in free energy of the top and the two sides, with no tunnelling, diffusion or count of equivalent paths. Where two fragments meet, a constant is per site, and is to be multiplied by both coverages. The adsorbate's atoms vibrate harmonically on a rigid slab, with imaginary modes and those under 50 cm⁻¹ raised to that, which understates the entropy of what is loosely bound.", "°C": [200, 300, 400], "forward": {"rev-vdW-DF2_zero_point_change_to_the_top_eV": -0.06, "rev-vdW-DF2_prefactor_over_the_top_at_300_°C_per_s": "2.6e+12", "log10_rate_constant_per_s": {"rev-vdW-DF2": [-2.6, 0.0, 1.9], "r²SCAN+rVV10": [-3.8, -0.9, 1.1], "optB88-vdW": [-3.0, -0.2, 1.7], "RPBE": [-5.3, -2.2, 0.0], "range": [2.7, 2.2, 1.9], "range_without_RPBE": [1.2, 0.9, 0.8]}}, "backward": {"rev-vdW-DF2_zero_point_change_to_the_top_eV": -0.04, "rev-vdW-DF2_prefactor_over_the_top_at_300_°C_per_s": "1.3e+12", "log10_rate_constant_per_s": {"rev-vdW-DF2": [4.9, 6.2, 7.1], "r²SCAN+rVV10": [4.7, 6.0, 6.9], "optB88-vdW": [4.4, 5.8, 6.7], "RPBE": [5.0, 6.3, 7.1], "range": [0.6, 0.5, 0.4], "range_without_RPBE": [0.5, 0.4, 0.4]}}}, "in_rev-vdW-DF2": {"apart": {"SiCH3*": "Si to 3 Ir", "CH3*": "C to 1 Ir", "Si*": "Si to 3 Ir"}, "along_the_path": {"before": {"eV_against_the_top_on_the_structures_mesh": -1.34, "parting_C1–Si5_Å": 1.87, "bonded": "Si to 3 Ir"}, "top": {"eV_against_the_top_on_the_structures_mesh": 0.0, "parting_C1–Si5_Å": 2.18, "bonded": "C to 1 Ir; Si to 3 Ir"}, "after": {"eV_against_the_top_on_the_structures_mesh": -0.63, "parting_C1–Si5_Å": 3.47, "bonded": "C to 1 Ir; Si to 3 Ir"}}, "at_the_top": {"bonds_to_the_slab_Å": {"C1–Ir(s)": [2.28], "Si5–Ir(s)": [2.33, 2.33, 2.48]}, "own_bonds_Å": {"C1–H2": 1.11, "C1–H3": 1.1, "C1–H4": 1.1, "C1–Si5": 2.18}, "bader_charge_e": 0.85, "bader_charges_e": {"C1": -0.45, "H2": 0.09, "H3": 0.04, "H4": 0.05, "Si5": 1.13}, "work_function_eV": {"clean": 5.75, "with_it": 5.11}, "d_band_centre_of_the_bonded_atoms_when_clean_eV": -2.13, "largest_move_of_a_slab_atom_Å": 0.18, "wavenumbers_cm-1": "258i 122 155 200 255 327 372 509 759 1161 1347 1364 2819 2937 3011", "structure_Å": "C1 0.00 0.00 2.44; H2 0.01 -1.09 2.23; H3 -0.92 0.17 3.02; H4 0.91 0.19 3.03; Si5 -0.01 2.09 1.82; Ir(s) -0.01 0.24 0.17; Ir(s) -1.44 2.65 0.07; Ir(s) 1.42 2.64 0.06"}}, "run_times": ["a search for a fragment's poses with the learned potential PET-MAD (101 atoms): 212 s on 16 vCPUs (AMD EPYC).", "a search for a step's saddles with the learned potential PET-MAD (101 atoms): 1,187 s on 16 vCPUs (AMD EPYC).", "rev-vdW-DF2 search for a saddle and its ends in our DFT code, with the learned potential PET-MAD choosing the steps, 2 runs (101 atoms): 582 to 7,899 s each on 16 vCPUs (AMD EPYC).", "rev-vdW-DF2 relaxation of a slab in our DFT code (96 atoms): 58 s on 16 vCPUs (AMD EPYC).", "rev-vdW-DF2 single point on a slab in our DFT code, with a search for lower electronic states, 3 runs (96 to 101 atoms): 30 to 1,043 s each on 16 vCPUs (AMD EPYC, Intel Xeon).", "r²SCAN+rVV10 single point on a slab in our DFT code, with a search for lower electronic states, 2 runs (96 to 101 atoms): 206 to 344 s each on 16 vCPUs (AMD EPYC, Intel Xeon).", "optB88-vdW single point on a slab in our DFT code, with a search for lower electronic states, 2 runs (96 to 101 atoms): 52 to 105 s each on 16 vCPUs (AMD EPYC).", "RPBE single point on a slab in our DFT code, with a search for lower electronic states, 2 runs (96 to 101 atoms): 39 to 73 s each on 16 vCPUs (AMD EPYC).", "searches for saddles and their ends with a learned potential, and not DFT (101 atoms): 19 s on one shared H100.", "rev-vdW-DF2 force constants of an adsorbate by finite differences in our DFT code (101 atoms): 2,920 s on 16 vCPUs (Intel Xeon)."]}